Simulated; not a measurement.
{"formula": "Rb2CuCl4", "space_group": "Cmce", "property": "relaxed structure and ground state", "method": {"name": "PBEsol", "program": "dft", "in_general": "The crystal is relaxed with density functional theory in a plane-wave PAW code, using PBEsol, a GGA functional, with spin. DFT starts from a learned potential's guess (PET-MAD or PET-OMat) where that lies near the starting structure, and from the starting structure too where the guess goes far. A few collinear magnetic orders are tried wherever a moment survives, and the relaxation keeps the starting symmetry unless such an order lowers it. All this is at 0 K, for perfectly ordered crystals, without zero-point energy, spin–orbit coupling, a Hubbard U or long-range dispersion forces."}, "values": {"volume_Å3_per_atom": 27.36, "density_g_per_cm3": 3.26, "formation_energy_eV_per_atom": -1.412, "band_gap_eV": 0.35, "least_direct_gap_eV": 0.39, "magnetic_order": "antiferromagnetic", "net_spin_moment_μB_per_formula_unit": 0.0, "largest_atomic_spin_moment_μB": 0.44}, "structure": {"cell": {"a": 15.523, "b": 7.024, "c": 7.025}, "sites": [["Rb", "8d", 0.3613, 0, 0], ["Cu", "4a", 0, 0, 0], ["Cl", "8d", 0.1503, 0, 0], ["Cl", "8f", 0, 0.2295, 0.2295]], "relaxed_in": "PBEsol", "starting_structure": "a measured one from the Crystallography Open Database", "before_relaxation": {"space_group": "Cmce", "cell": {"a": 15.534, "b": 7.197, "c": 7.187}, "sites": [["Rb", "8d", 0.3584, 0, 0], ["Cu", "4a", 0, 0, 0], ["Cl", "8d", 0.1496, 0, 0], ["Cl", "8f", 0, 0.234, 0.232]]}}, "measured": ["Measured at an unlisted temperature: a = 15.534 Å, b = 7.197 Å and c = 7.187 Å (Witteveen et al., Materials Research Bulletin 9, 345, 1974; COD 1528214). The relaxed volume is 4.7% smaller. In the measured cell, the relaxed fractional coordinates put every atom within 0.05 Å of its measured place."], "notes_on_the_results": {"notes": ["Relaxed Rb₂CuCl₄: space group Cmce, 14 atoms in the primitive cell, 27.36 Å³ per atom, 3.26 g/cm³", "Neighbours: Rb has 9 Cl (1 at 3.27, 4 at 3.29 and 4 at 3.52 Å). Cu has 6 Cl (2 at 2.28, 2 at 2.33 and 2 at 2.69 Å) [CuCl₆ octahedron, uneven bonds]. Cl1 has 1 Cu at 2.33 Å and 5 Rb (1 at 3.27 and 4 at 3.52 Å). Cl2 has 2 Cu at 2.28 and 2.69 Å (180° apart) and 4 Rb at 3.29 Å.", "Formation energy: −1.412 eV per atom, from bcc Rb (space group Im-3m), fcc Cu (space group Fm-3m) and Cl₂ molecules.", "Magnetism: antiferromagnetic, with no net moment. Spins are opposed in half of the Cu–Cu pairs at 4.97 Å and in half at 7.02 Å. The spins form (001) layers 3.5 Å apart, two up and two down. The pairs that Cl bridges at over 140° are Cu–Cl–Cu at 4.97 Å (180°), half opposed. The moments within atomic spheres, whose radii are about 0.4 of each atom's shortest bond and so grow with it, are Cu ±0.44, Cl1 ±0.08, Cl2 ±0.08 μB.", "This is the lowest state found from nine collinear starts. On the structure relaxed from parallel spins, rougher runs with fewer k-points give the states these energies in meV per Cu, by the share of Cu–Cu pairs that are opposed: this order (half at 4.97 Å, half at 7.02 Å and none at 8.52 Å), −4.8; half at 4.97 Å, half at 7.02 Å and half at 8.52 Å, −4.8; half at 4.97 Å, half at 7.02 Å and all at 8.52 Å, −4.7; none at 4.97 Å, none at 7.02 Å and all at 8.52 Å, −0.5; parallel, 0; all at 4.97 Å, none at 7.02 Å and all at 8.52 Å, +23. With the full k-points, and relaxed only where that promised a gain, this state lies 5.1 meV per Cu below parallel spins. Relaxing this order promised next to no gain, so its structure is the one to which the parallel start relaxed. The list leaves out further states, from +12.0 up. In the list, the states at −0.5 and 0 are metals.", "Band gap (PBEsol): 0.35 eV, indirect. The least direct gap is 0.39 eV. That is in the zone of the magnetic cell, which is twice as large as the crystal's primitive cell and folds its bands."]}, "run_times": {"this_calculation": ["PBEsol single point, 9 runs: from 5 s (14 atoms, 48 k-points, light settings) to 24 s (28 atoms, 24 k-points, spin-polarised, light settings) on 4 vCPUs (AMD EPYC), summing to 2.0 min.", "PBEsol single point, 6 runs (spin-polarised): from 10 s (28 atoms, 24 k-points, light settings) to 49 s (28 atoms, 144 k-points) on 16 vCPUs, summing to 2.6 min.", "PBEsol relaxation (14 atoms, 120 k-points, spin-polarised, 10 steps): 46 s on 16 vCPUs (Intel Xeon).", "PBEsol single point with band energies, 2 runs (28 atoms, 144 k-points, spin-polarised): 63 s (bands at 44 k-points) and 84 s (bands at 50 k-points) on 16 vCPUs (AMD EPYC).", "Together these used 1.7 vCPU-hours."]}}